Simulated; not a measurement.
{"formula": "Ti8CoPd3", "space_group": "P4/mmm", "property": "relaxed structure and formation energy", "method": {"name": "r²SCAN", "program": "dft", "known_error": "On magnetic metals in our tests, it missed measured formation enthalpies by 0.08 eV per atom and volumes by 2% on average. Its competing phases and elements may have used any of our builds. Put on one zero, their energies agreed within 0.13 meV per atom in nine of ten, but about one magnetic run in fifty ended in another state."}, "notes": ["A learned potential took the relaxation's first steps, and DFT finished it. No distortion of lower symmetry was looked for, except any that an order of spins or orbitals brings, so the crystal may be unstable against one.", "The hull is built from a list of measured and predicted phases of these elements, in the same method. Most of those were relaxed by a learned potential and then loosely by DFT, which in a few left the potential's cell as it was.", "In our tests the cohesive energies of 22 transition metals missed by 0.4 eV per atom on average, and a compound carries its elements' errors in proportion.", "The states at the Fermi level are averaged over about 0.1 eV.", "A label such as Ti1 counts that element's sites, in the structure's order.", "The formation energy is relative to ω-Ti (lower in r²SCAN than its usual form), ferromagnetic fcc Co (lower in r²SCAN than its usual form) and fcc Pd (ferromagnetic in r²SCAN, unlike the real metal; the moments lower that metal by about 10 meV per Pd atom).", "Our list of phases has no other structure of this formula, so none was compared.", "r²SCAN puts the magnetic metals Cr, Fe and Co too low in energy beside many of their compounds, so one that has been made can seem unstable, most of all where that element is among its competing phases. In our tests, the formation energies of CoSb, Co₂P, Zr₂Co, HfCo₂, FeGe, FeSi and Cr₃Si lay about 0.1 to 0.2 eV per atom above measured ones, but those of Pt's alloys with Cr or Fe (CrPt₃, FePt, FePt₃ and Fe₃Pt) lay about as far below.", "r²SCAN can give a metal moments that are too large, or that the real one lacks, and can choose the wrong order."], "caution": "Some of these results are doubtful; see the notes after them.", "structure": {"cell": {"a": 3.064, "c": 19.895}, "sites": [["Ti", "2g", 0, 0, 0.1621], ["Ti", "2g", 0, 0, 0.3291], ["Ti", "2h", 0.5, 0.5, 0.0738], ["Ti", "2h", 0.5, 0.5, 0.4165], ["Co", "1a", 0, 0, 0], ["Pd", "1b", 0, 0, 0.5], ["Pd", "2h", 0.5, 0.5, 0.2459]], "relaxed_in": "r²SCAN", "before_relaxation": {"source": "a guess, made by putting other elements into another crystal's structure, and relaxing or resizing it with learned potentials", "space_group": "P4/mmm", "cell": {"a": 3.063, "c": 20.02}, "sites": [["Ti", "2g", 0, 0, 0.1633], ["Ti", "2g", 0, 0, 0.3299], ["Ti", "2h", 0.5, 0.5, 0.0742], ["Ti", "2h", 0.5, 0.5, 0.4167], ["Co", "1a", 0, 0, 0], ["Pd", "1b", 0, 0, 0.5], ["Pd", "2h", 0.5, 0.5, 0.2465]]}}, "values": {"formation_energy_eV_per_atom": -0.402, "energy_above_hull_meV_per_atom": 7, "cohesive_energy_eV_per_atom": 4.94, "band_gap_eV": 0.0, "states_at_fermi_level_per_eV_per_atom": 0.61, "unenhanced_sommerfeld_coefficient_mJ_per_K2_per_mol_of_atoms": 1.43, "density_g_per_cm3": 6.77, "volume_Å3_per_atom": 15.56, "magnetic_order": "antiferromagnetic", "kind_of_order_is_decided_in_this_method": false, "net_moment_μB_per_formula_unit": 0.0, "dimensions_of_bonding": 3, "is_polar": false, "nearest_neighbours_Å": {"Ti–Co": 2.62, "Ti–Pd": 2.73}, "neighbours": {"Ti1": "4 Pd at 2.73 Å, 9 Ti (4 at 2.79, 4 at 3.06 and 1 at 3.32 Å) and 1 Co at 3.23 Å", "Ti2 and Ti4": "4 Pd at 2.73 Å and 9 Ti at 2.78 to 3.32 Å", "Ti3": "4 Co at 2.62 Å and 9 Ti (4 at 2.79, 1 at 2.94 and 4 at 3.06 Å)", "Co": "8 Ti at 2.62 Å and 4 Co at 3.06 Å", "Pd1 and Pd2": "8 Ti at 2.73 Å and 4 Pd at 3.06 Å"}, "lowest_mixture_of_other_formulas": [{"formula": "Ti2Pd", "space_group": "I4/mmm", "share_of_atoms": 0.5, "formation_energy_eV_per_atom": -0.453, "structure_is_from": "the Materials Project"}, {"formula": "Ti3Pd", "space_group": "Pm-3n", "share_of_atoms": 0.333, "formation_energy_eV_per_atom": -0.342, "structure_is_from": "the Materials Project"}, {"formula": "TiCo", "space_group": "Pm-3m", "share_of_atoms": 0.167, "formation_energy_eV_per_atom": -0.408, "structure_is_from": "the Materials Project"}], "energy_above_that_mixture_meV_per_atom": 7}, "notes_on_the_results": {"notes": ["The relaxed crystal is itself among the listed phases, one built by analogy with a form of Ti₈NiCu₃.", "The magnetic order is undecided, since the lowest states are too close to rank with confidence."]}, "run_times": {"relaxation_and_ground_state": ["The learned potential PET-OMat, first guess at the structure, which DFT may not use (12 atoms): 12 s on 4 vCPUs (AMD EPYC).", "r²SCAN single point, 5 runs (12 atoms): from 12 s (196 k-points, light settings) to 21 s (200 k-points, spin-polarised, light settings) on 4 vCPUs (AMD EPYC), summing to 86 s.", "r²SCAN single point, 9 runs (spin-polarised): from 14 s (24 atoms, 128 k-points, light settings) to 1.7 min (48 atoms, 64 k-points, light settings) on 16 vCPUs (AMD EPYC), summing to 5.5 min.", "r²SCAN relaxation, 3 runs (spin-polarised, 5 steps): from 20 s (12 atoms, 196 k-points) to 54 s (24 atoms, 256 k-points) on 16 vCPUs (AMD EPYC), summing to 1.8 min.", "r²SCAN single point with band energies (24 atoms, 256 k-points, bands at 104 k-points, spin-polarised): 65 s on 16 vCPUs (AMD EPYC).", "Together these used 2.3 vCPU-hours."]}}